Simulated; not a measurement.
{"formula": "MnGe(BO3)2", "space_group": "R-3", "property": "lattice thermal conductivity", "of": {"temperature_K": 300}, "method": {"name": "the phonons' Boltzmann equation with three-phonon, four-phonon and isotope scattering but none by spins, and wave-like tunnelling between branches, on forces from r²SCAN+U", "program": "The DFT code, phono3py 4.13 and FourPhonon 1.3, with our own scripts for the force constants", "known_error": "In our test of r²SCAN near 300 K on 44 crystals that are bonded in three dimensions, it lay typically 13% above single crystals' measured values and 50% above polycrystals', and one in ten was off by a factor of 2. None of those was a metal or a magnet, or held hydrogen."}, "notes": ["The conductivity is a mean over directions, for the perfect lattice as it is at 0 K, whether or not that survives to this temperature.", "The force constants were fitted to the forces in 70 randomly displaced supercells, with Born charges found by perturbation theory with PBEsol+U, on the crystal as relaxed in that, with a U of 3.9 eV on Mn.", "The strongest bonds set the cubic forces' share, which says little of a loosely held atom.", "The carriers' medians are weighted by the heat that each mode carries, and that of the free path needn't be the product of the other two. These medians follow whichever modes still carry the heat, so more scattering can raise them.", "Branches are counted from the lowest at each wavevector.", "The phonons' mesh has 1,089 wavevectors, and a listed mode's share of the heat is that of all its equivalent wavevectors together. The modes nearest Γ also stand for the longer waves that the mesh misses, so their shares, and those of the lowest frequencies, depend on the mesh.", "Tunnelling between branches is in the conductivity, and is left out of the shares of the heat and of the medians.", "The crystal is taken as perfectly ordered, and any mixing of its elements on one kind of site, as in a solid solution, would usually lower the conductivity, and greatly if their masses differ widely.", "The heat capacity and the diffusivity too are the vibrations' alone.", "Wavevectors q are in the reciprocal axes of the conventional cell.", "The remaining notes are on the crystal's structure and ground state.", "In our tests on oxides of divalent Mn or Ni, the gap in r²SCAN with a U was mostly too narrow, by up to 1.8 eV.", "r²SCAN+U can choose the wrong magnetic order, or give one to a crystal that really has none."], "values": {"conductivity_W_per_m_K": 13, "conductivity_by_axis_W_per_m_K": {"a": 15, "b": 15, "c": 9.4}, "isotopically_pure_conductivity_W_per_m_K": 13, "conductivity_in_100_nm_grains_W_per_m_K": 8.2, "conductivity_by_axis_within_one_100_nm_grain_W_per_m_K": {"a": 9.7, "b": 9.7, "c": 5.2}, "frequency_below_which_heat_is_carried_in_100_nm_grains_cm-1": {"50%": 121, "90%": 283}, "percent_of_heat_by_the_lowest_three_branches_in_100_nm_grains": 71, "lattice_thermal_diffusivity_mm2_per_s": 4.7, "isochoric_heat_capacity_MJ_per_m3_K": 2.75, "heat_carriers": {"median_free_path_nm": 44, "median_speed_km_per_s": 4.3, "median_lifetime_ps": 8.9, "percent_of_heat_capacity_that_carries_half_the_heat": 1.1}, "frequency_below_which_heat_is_carried_cm-1": {"50%": 99, "90%": 238}, "percent_of_heat_by_frequency_cm-1": {"0 to 50": 13, "50 to 100": 37, "100 to 150": 27, "150 to 200": 8, "200 to 250": 6, "250 to 300": 3, "300 to 350": 2, "over 350": 4}, "percent_of_heat_by_branch": {"1": 26, "2": 27, "3": 28, "4": 3, "5": 4, "6": 3, "7 to 30": 9}, "modes_that_carry_the_most_heat": [{"branch": 3, "at": "q = (1/11, 0, 0)", "equivalent_wavevectors": 6, "frequency_cm-1": 70, "speed_km_per_s": 9.1, "lifetime_ps": 25, "percent_of_heat": 6.9}, {"branch": 3, "at": "q = (0, 0, 1/3)", "equivalent_wavevectors": 2, "frequency_cm-1": 51, "speed_km_per_s": 6.7, "lifetime_ps": 76, "percent_of_heat": 4.3}, {"branch": 2, "at": "q = (1/11, 0, 0)", "equivalent_wavevectors": 6, "frequency_cm-1": 41, "speed_km_per_s": 5.4, "lifetime_ps": 40, "percent_of_heat": 3.9}, {"branch": 2, "at": "q = (1/11, 0, 1/3)", "equivalent_wavevectors": 6, "frequency_cm-1": 46, "speed_km_per_s": 4.4, "lifetime_ps": 57, "percent_of_heat": 3.3}, {"branch": 1, "at": "q = (0, 1/11, 1/3)", "equivalent_wavevectors": 6, "frequency_cm-1": 48, "speed_km_per_s": 4.4, "lifetime_ps": 43, "percent_of_heat": 2.5}, {"branch": 3, "at": "q = (0, 1/11, 1/3)", "equivalent_wavevectors": 6, "frequency_cm-1": 78, "speed_km_per_s": 7.6, "lifetime_ps": 13, "percent_of_heat": 2.3}, {"branch": 3, "at": "q = (1/11, 0, 1/3)", "equivalent_wavevectors": 6, "frequency_cm-1": 83, "speed_km_per_s": 8.1, "lifetime_ps": 10, "percent_of_heat": 2.0}, {"branch": 1, "at": "q = (1/11, 0, 1/3)", "equivalent_wavevectors": 6, "frequency_cm-1": 44, "speed_km_per_s": 4.5, "lifetime_ps": 30, "percent_of_heat": 1.9}], "heat_capacity_weighted_anharmonic_linewidth_percent_of_frequency": 1.0, "cubic_forces_at_classical_thermal_displacements_percent_of_harmonic": 12, "four_phonon_percent_of_heat_carrying_phonons_scattering": 5, "tunnelling_percent_of_conductivity": 2}, "structure": {"cell": {"a": 4.635, "c": 14.838}, "sites": [["Mn", "3a", 0, 0, 0], ["Ge", "3b", 0, 0, 0.5], ["B", "6c", 0, 0, 0.2387], ["O", "18f", 0.0218, 0.3873, 0.9081]], "relaxed_in": "r²SCAN+U (U = 1.7 eV on Mn)", "starting_structure": "a calculated one from the Open Quantum Materials Database"}, "ground_state": {"method": "r²SCAN+U", "program": "dft", "energy_above_hull_meV_per_atom": 0, "magnetic_order": "antiferromagnetic"}, "notes_on_the_results": {"notes": ["The forces are those of the antiferromagnetic state that was calculated, at 0 K. Its spins then have less symmetry than the crystal, so the fit averages the force constants over their domains, and misses the harmonic forces by 0.7%. Heat that the spins carry is left out, and so is their scattering of phonons. That scattering would lower the lattice's part, above all where the spins are disordered. In our test at 300 K, MnF₂, MnO and MnTe, and NiO and Fe₂O₃ with a U, came out at 0.7 to 1.4 times their measured conductivities, but Cr₂O₃ at 3.4 times.", "The conductivity would be 5% higher without four-phonon scattering, and unchanged in the relaxation-time approximation.", "Our own correction for the longest sound waves, which phono3py's mesh samples poorly, gives 13% of the conductivity.", "The grains' walls are taken to scatter every phonon. The conductivity in grains includes 0.26 W/(m K) of tunnelling, which was calculated again with the walls' scattering added to the modes' widths. The values by axis within one grain include tunnelling.", "By the fitted force constants, the lowest optical mode at Γ is 182 cm⁻¹, moving the atoms mostly perpendicular to c, with 73% of its kinetic energy on Mn, 15% on O and 11% on Ge; and the lowest mode of the waves that double the cell, at q = (0, 0, 3/2), is 97 cm⁻¹, moving the atoms mostly perpendicular to c, with 47% of its kinetic energy on O, 43% on Ge and 10% on B. A mode can be low because its atoms are heavy, so these shares needn't show which atom is held most loosely.", "A separate calculation of its harmonic spectrum, by frozen waves, found no imaginary mode at its own wavevectors."]}, "run_times": {"this_property": ["Drawing of randomly displaced supercells: 3 s on 4 vCPUs (Intel Xeon).", "r²SCAN+U single point, 74 runs (spin-polarised): from 9 s (60 atoms, 6 k-points) to 48 s (100 atoms, 12 k-points) on 16 vCPUs (AMD EPYC), summing to 24 min.", "PBEsol+U single point (20 atoms, 60 k-points, spin-polarised): 13 s on 4 vCPUs (AMD EPYC).", "PBEsol+U single point (20 atoms, 224 k-points, spin-polarised): 14 s on 16 vCPUs (AMD EPYC).", "PBEsol+U relaxation (20 atoms, 60 k-points, spin-polarised, 6 steps): 13 s on 16 vCPUs (AMD EPYC).", "PBEsol+U single point with band energies, 2 runs (20 atoms, 224 k-points, spin-polarised): 12 s (bands at 8 k-points) and 24 s (bands at 199 k-points) on 16 vCPUs (AMD EPYC).", "PBEsol+U DFPT permittivity and Born charges with their ground state (20 atoms, 60 k-points, further k-points of its own for the field's response, spin-polarised): 26 s on 16 vCPUs (AMD EPYC).", "phono3py and FourPhonon, phonon Boltzmann transport with three-phonon scattering and randomly sampled four-phonon processes, after a fit of force constants to given forces (10 atoms, 1,089 three-phonon q-points): 4.5 min on 16 vCPUs (AMD EPYC).", "Together these used 8.1 vCPU-hours."]}}